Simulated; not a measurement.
{"formula": "Ca2Ni3RhSn4", "space_group": "P-4m2", "property": "magnetic ground state among collinear orders", "method": {"name": "r²SCAN", "program": "dft", "known_error": "On metals of V to Ni other than oxides and halides in our tests, it told rightly whether a magnet has a net moment or is an antiferromagnet in 82 of 96, made strong magnets' net moments 14% too large on average, and gave moments to 13 of 22 that have no magnetic order. Its competing phases and elements may have used any of our builds. Put on one zero, their energies agreed within 0.13 meV per atom in nine of ten, but about one magnetic run in fifty ended in another state."}, "notes": ["The moments are spins alone, and a site's is that within a sphere whose radius is about 0.4 of its atom's shortest bond.", "A label such as Ni1 counts that element's sites, in the structure's order.", "The values with spin–orbit coupling rest on a further run, with no atom moved and the spins started along c. All the others leave it out.", "The polarisation is averaged over about 0.1 eV.", "Moments that are too large can reverse the polarisation's sign, as they do in iron.", "In our tests r²SCAN made most magnetic metals' net moments too large, a few by over half. A weak moment can be several times too large, and even a large one may not be real."], "caution": "Some of these results are doubtful; see the notes after them.", "values": {"magnetic_order": "ferromagnetic", "kind_of_order_is_decided_in_this_method": false, "net_moment_μB_per_formula_unit": 0.41, "magnetisation_T": 0.024, "site_moments_μB": {"Ni1": 0.28, "Rh": 0.13}, "spin_polarisation_at_fermi_level_percent": 9, "with_spin_orbit": {"sizes_of_spin_moments_μB": {"Ni": {"from": 0.0, "to": 0.27}}, "net_spin_moment_μB_per_formula_unit": 0.39}, "without_it_on_the_same_k_points": {"sizes_of_spin_moments_μB": {"Ni": {"from": 0.0, "to": 0.28}}, "net_spin_moment_μB_per_formula_unit": 0.4}, "list_of_orders": [{"order": "parallel spins", "energy_meV_per_magnetic_atom": 0}, {"order": "spins opposed in none of the Ni1–Ni1 pairs at 4.35 Å and all at 10.58 Å", "energy_meV_per_magnetic_atom": 0.1}, {"order": "spins opposed in all of the Ni1–Ni1 pairs at 4.35 Å and all at 10.58 Å", "energy_meV_per_magnetic_atom": 3.9}, {"order": "spins opposed in all of the Ni1–Ni1 pairs at 4.35 Å and none at 10.58 Å", "energy_meV_per_magnetic_atom": 7.5}]}, "structure": {"cell": {"a": 4.346, "c": 10.578}, "sites": [["Ca", "2g", 0, 0.5, 0.2474], ["Ni", "1a", 0, 0, 0], ["Ni", "2g", 0, 0.5, 0.6302], ["Rh", "1b", 0.5, 0.5, 0], ["Sn", "1c", 0.5, 0.5, 0.5], ["Sn", "1d", 0, 0, 0.5], ["Sn", "2g", 0, 0.5, 0.867]], "relaxed_in": "r²SCAN", "starting_structure": "a calculated one from the Alexandria database"}, "ground_state": {"method": "r²SCAN", "program": "dft", "energy_above_hull_meV_per_atom": 37}, "notes_on_the_results": {"notes": ["By their coarse meshes of k-points, the list's energies can be several meV off.", "The magnetic order is undecided, since the lowest states are too close to rank with confidence. One of them has opposed spins and no net moment, and the values are for another. DFT often gives a metal weak moments that the real one lacks, so this one's may not be real.", "This is the lowest state found from seven collinear starts. The list's distances and energies, per magnetic atom, are from rougher runs with fewer k-points, on the structure relaxed from parallel spins. With the full k-points, and relaxed only where that promised a gain, the best other state lies 0.8 meV per magnetic atom higher. The list leaves out the state without moments, which lies at +10.9. The atoms that count as magnetic here are 1/3 of the Ni."]}}